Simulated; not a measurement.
{"material": "amorphous Hf₄₅Zr₂₃Si₁₈Al₁₄ oxynitride with 23% N", "family": "amorphous high-κ oxides", "design": {"base": "Hf", "second": "Al", "second_percent": 14, "third": "Zr", "third_percent": 23, "fourth": "Si", "fourth_percent": 18, "nitrogen": 23}, "nominal_atomic_percent": {"Al": 5.13, "Hf": 16.48, "N": 14.58, "O": 48.8, "Si": 6.59, "Zr": 8.42}, "method": "One cell of this glass, which learned potentials quenched from the melt and DFT then relaxed. One cell's values scatter about the glass's. Springs kept the hot anions from pairing. So fast a quench leaves more disorder than a real glass has, and the composition may really crystallise or unmix. VASP then calculated the cells in r²SCAN+rVV10 at one k-point, without spin. A cell counts as relaxed if no force is over 0.15 eV/Å. A learned potential proposes how the ions follow a strain or a field, and directions in which it slides are pinned. That can leave one cell's modulus a fifth too high. The moduli are Voigt's averages, an upper bound. Neighbours are counted within 1.32 times the cation's usual distance to its three nearest anions, and their means are over the cations. The mean bond length averages each kind of bond's median. The formation energy is from the elements' crystals and molecules, whose runs had their own cutoff and k-meshes, with no correction. The electrons' responses are plain r²SCAN's. The spectrum is of independent electrons on a finer mesh, with the empty bands raised by HSE06's shift. Tauc's line is fitted where α is 30,000 to 200,000 per cm, and no gap is given where it ends well below the cells' lowest transitions. The index is at 633 nm, from ε∞ in a finite field, with that spectrum's dispersion.", "check_against_measurements": {"summary": "Against measurements on dense films and bulk glasses of oxides and oxynitrides, this method's mean error, and its root-mean-square error in a change, were: density 1% low and 5% (45 cases); Young's modulus 18% low and 21% (29 cases); index 1% high and 3% (34 cases); dielectric constant κ 3% low and 37% (76 cases); Tauc gap 13% low and 23% (31 cases, and 1 with no value). Over amorphous materials of all sorts, they were 1% high and 2% for 50 bond lengths, and 1% high and 13% for 53 coordination numbers. No formation energy or thermal conductivity was compared.", "properties": {"density": {"bar": "met", "least_change_taken_as_resolved": "12%"}, "Young's modulus": {"bar": "missed, with an error in a change of 21% (23% among films), against a bar of 11% and 64% for predicting no change", "least_change_taken_as_resolved": "26%"}, "refractive index": {"bar": "missed, with an error in a change of 4.1% among films, against a bar of 3.5% and 19% for predicting no change", "least_change_taken_as_resolved": "7%"}, "dielectric constant κ": {"bar": "missed, with an error in a change of 37% (45% among films), against a bar of 15% and 90% for predicting no change", "least_change_taken_as_resolved": "57%"}, "Tauc gap": {"bar": "missed, with an error in a change of 23%, against a bar of 9% and 39% for predicting no change", "least_change_taken_as_resolved": "26%"}, "mean bond length": {"bar": "missed, with an error in a change of 2.7% among films, against a bar of 2% and 22% for predicting no change", "least_change_taken_as_resolved": "4%"}, "mean coordination number": {"bar": "missed, with an error in a change of 13% (15% among films), against a bar of 10% and 69% for predicting no change", "least_change_taken_as_resolved": "17%"}}}, "atoms_in_the_cell": {"Al": 5, "Hf": 17, "N": 15, "O": 49, "Si": 7, "Zr": 8}, "density_g_per_cm3": 6.782, "youngs_modulus_gpa": 141.142, "mean_coordination": 5.405, "mean_bond_length_angstrom": 2.034, "formation_energy_ev_per_atom": -3.022, "static_dielectric_constant": 17.375, "refractive_index": 2.112, "tauc_gap_ev": 4.424, "bulk_modulus_gpa": 117.245, "shear_modulus_gpa": 54.312, "electronic_dielectric_constant": 4.296, "hse06_gap_between_levels_at_gamma_ev": 4.268, "failures": [], "structure_from_the_learned_potential": {"cubic_cell_side_angstrom": 10.767, "positions_angstrom": {"Al": [[3.842, 7.38, 5.988], [4.376, 4.317, 5.15], [4.993, 10.184, 6.426], [5.709, 0.576, 8.587], [9.563, 5.111, 10.272]], "Hf": [[5.93, 3.339, 10.481], [0.259, 2.6, 0.723], [10.027, 2.456, 5.591], [8.791, 2.17, 8.616], [1.38, 7.7, 8.5], [3.046, 5.28, 10.057], [8.405, 0.492, 0.57], [8.425, 6.642, 7.772], [7.633, 4.905, 5.178], [7.009, 7.429, 3.205], [3.565, 9.747, 3.458], [6.775, 1.748, 5.421], [0.958, 3.754, 8.089], [8.509, 9.26, 5.611], [2.222, 8.098, 0.805], [8.142, 3.506, 2.243], [1.476, 9.235, 5.704]], "N": [[4.35, 4.284, 7.042], [5.103, 1.317, 6.889], [5.207, 5.298, 9.594], [10.009, 1.322, 10.148], [1.622, 10.257, 3.977], [3.198, 7.686, 9.703], [2.214, 1.074, 10.438], [0.778, 9.003, 10.176], [2.711, 2.431, 8.172], [4.772, 7.096, 7.513], [9.683, 4.202, 1.106], [3.75, 9.204, 5.505], [7.445, 0.451, 9.069], [2.548, 6.008, 1.09], [8.501, 3.201, 4.393]], "O": [[5.429, 6.807, 1.985], [0.563, 4.167, 6.087], [7.622, 7.42, 5.18], [10.317, 7.138, 8.049], [8.192, 6.152, 9.73], [5.607, 9.182, 3.346], [1.181, 1.087, 1.913], [1.291, 3.797, 10.164], [4.844, 1.496, 9.776], [9.761, 10.012, 1.639], [1.739, 5.824, 3.835], [0.552, 7.78, 1.981], [10.664, 6.365, 0.052], [3.593, 1.153, 2.437], [3.772, 3.394, 10.686], [9.415, 1.713, 2.096], [6.824, 5.409, 7.183], [3.142, 9.851, 1.265], [9.715, 10.318, 7.9], [1.584, 9.671, 7.643], [10.422, 8.315, 5.395], [8.045, 9.413, 3.592], [8.674, 9.302, 10.146], [1.378, 3.659, 2.191], [7.228, 2.183, 0.899], [6.727, 10.328, 5.914], [1.996, 7.298, 6.27], [9.976, 5.801, 3.645], [0.612, 2.006, 4.251], [4.425, 6.145, 4.861], [9.555, 0.307, 5.07], [9.778, 4.103, 8.833], [7.889, 8.623, 7.636], [9.215, 5.562, 6.265], [4.865, 9.73, 8.2], [3.866, 4.059, 3.408], [6.773, 4.601, 1.006], [8.044, 7.389, 1.483], [7.267, 5.424, 3.343], [3.298, 2.685, 5.408], [8.252, 2.032, 6.705], [6.533, 0.971, 3.6], [10.708, 2.028, 7.537], [6.88, 10.279, 1.395], [5.896, 8.083, 9.886], [6.002, 3.588, 5.126], [7.158, 3.219, 9.019], [3.086, 7.978, 2.873], [1.824, 5.64, 8.463]], "Si": [[3.902, 2.616, 6.967], [2.59, 0.592, 1.226], [4.646, 8.14, 8.861], [6.758, 10.282, 2.973], [3.295, 2.122, 9.723], [5.283, 5.457, 7.848], [8.362, 9.855, 8.661]], "Zr": [[2.42, 2.545, 3.481], [9.835, 8.203, 0.641], [0.637, 0.036, 9.156], [0.482, 5.591, 2.079], [0.272, 6.106, 5.263], [3.651, 6.021, 2.836], [6.484, 6.516, 0.2], [10.55, 0.205, 3.274]]}}, "structure_relaxed_by_dft": {"cubic_cell_side_angstrom": 10.761, "positions_angstrom": {"Al": [[3.842, 7.375, 5.981], [4.379, 4.314, 5.143], [4.998, 10.179, 6.417], [5.693, 0.574, 8.584], [9.56, 5.119, 10.272]], "Hf": [[5.919, 3.33, 10.473], [0.25, 2.599, 0.733], [10.033, 2.458, 5.597], [8.781, 2.179, 8.609], [1.384, 7.708, 8.479], [3.04, 5.284, 10.04], [8.392, 0.486, 0.569], [8.422, 6.617, 7.759], [7.624, 4.899, 5.177], [7.03, 7.413, 3.211], [3.585, 9.753, 3.433], [6.793, 1.752, 5.407], [0.951, 3.763, 8.088], [8.526, 9.259, 5.631], [2.225, 8.092, 0.816], [8.119, 3.5, 2.243], [1.486, 9.241, 5.689]], "N": [[4.347, 4.281, 7.033], [5.095, 1.316, 6.882], [5.215, 5.285, 9.59], [9.994, 1.323, 10.142], [1.636, 10.262, 3.963], [3.183, 7.66, 9.698], [2.197, 1.084, 10.435], [0.776, 9.002, 10.15], [2.703, 2.445, 8.169], [4.752, 7.089, 7.519], [9.67, 4.204, 1.111], [3.744, 9.203, 5.49], [7.429, 0.45, 9.071], [2.547, 6.001, 1.089], [8.486, 3.179, 4.397]], "O": [[5.449, 6.797, 2.001], [0.58, 4.16, 6.082], [7.648, 7.402, 5.19], [10.315, 7.137, 8.022], [8.202, 6.169, 9.73], [5.615, 9.16, 3.365], [1.179, 1.089, 1.916], [1.282, 3.797, 10.157], [4.826, 1.503, 9.759], [9.757, 9.999, 1.633], [1.751, 5.835, 3.845], [0.557, 7.777, 1.982], [10.677, 6.361, 0.052], [3.598, 1.155, 2.434], [3.761, 3.402, 10.69], [9.405, 1.712, 2.087], [6.811, 5.415, 7.172], [3.13, 9.851, 1.258], [9.677, 10.314, 7.87], [1.564, 9.681, 7.628], [10.425, 8.314, 5.39], [8.056, 9.41, 3.61], [8.655, 9.289, 10.135], [1.377, 3.659, 2.191], [7.21, 2.17, 0.897], [6.735, 10.336, 5.919], [2.002, 7.3, 6.264], [9.972, 5.81, 3.653], [0.597, 2.013, 4.235], [4.444, 6.142, 4.857], [9.556, 0.312, 5.079], [9.763, 4.111, 8.831], [7.871, 8.6, 7.635], [9.216, 5.515, 6.269], [4.854, 9.721, 8.198], [3.861, 4.049, 3.408], [6.769, 4.596, 0.997], [8.06, 7.378, 1.493], [7.283, 5.401, 3.328], [3.284, 2.674, 5.407], [8.253, 2.051, 6.704], [6.522, 0.964, 3.592], [10.704, 2.029, 7.546], [6.881, 10.247, 1.4], [5.881, 8.075, 9.897], [5.996, 3.577, 5.113], [7.142, 3.219, 9.007], [3.109, 7.979, 2.841], [1.814, 5.638, 8.448]], "Si": [[3.898, 2.616, 6.967], [2.587, 0.6, 1.221], [4.631, 8.132, 8.867], [6.765, 10.261, 2.981], [3.278, 2.133, 9.721], [5.274, 5.454, 7.848], [8.333, 9.839, 8.654]], "Zr": [[2.411, 2.536, 3.488], [9.836, 8.207, 0.625], [0.63, 0.048, 9.143], [0.48, 5.591, 2.084], [0.279, 6.105, 5.277], [3.652, 6.009, 2.832], [6.491, 6.516, 0.211], [10.541, 0.205, 3.268]]}}, "run_times": ["melt and quench on the learned potential PET-MAD-S 1.6 (with VASP's single points, to correct its pressure), 6 runs (98 to 104 atoms): 5,263 to 7,716 s each on 4 vCPUs (AMD EPYC).", "r²SCAN+rVV10 relaxation in VASP, 6 runs (98 to 104 atoms): 469 to 1,911 s each on 16 vCPUs (AMD EPYC).", "r²SCAN response to a field in VASP, 4 runs (98 to 104 atoms): 1,842 to 2,497 s each on 16 vCPUs (AMD EPYC).", "r²SCAN+rVV10 force constants in VASP, 4 runs (98 to 104 atoms): 479 to 687 s each on 16 vCPUs (AMD EPYC, Intel Xeon).", "r²SCAN+rVV10 elastic constants in VASP, 6 runs (98 to 104 atoms): 814 to 1,491 s each on 16 vCPUs (AMD EPYC, Intel Xeon).", "HSE06 levels in VASP, 4 runs (98 to 104 atoms): 234 to 259 s each on 16 vCPUs (AMD EPYC).", "r²SCAN optical spectrum in VASP, 4 runs (98 to 104 atoms): 742 to 1,141 s each on 16 vCPUs (AMD EPYC)."]}